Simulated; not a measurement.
{"formula": "ScCuAu", "space_group": "I4mm", "property": "Bader charges", "method": {"name": "r²SCAN, with Bader's analysis of the density", "program": "our DFT code", "known_error": "In our tests on over 100 crystals, our DFT code's and VASP's mean charges of an element differed by 0.01 e in the median, and by about 0.3 e at most, in perchlorates, where our DFT code's match a calculation with all the electrons."}, "notes": ["A Bader charge is not an oxidation state: in a salt it's usually smaller, and in an alloy it also counts how the atoms share the space.", "Our own script averages the atoms' charges, and gives any maximum of the density on a bond between two like atoms of a non-metal or metalloid to those atoms.", "Electrons between the atoms, as in an electride, count as an atom's unless the density has a maximum there.", "The values leave out spin–orbit coupling."], "structure": {"cell": {"a": 3.431, "c": 8.479}, "sites": [["Sc", "2a", 0, 0, 0], ["Cu", "2a", 0, 0, 0.3335], ["Au", "2a", 0, 0, 0.6683]], "relaxed_in": "r²SCAN", "starting_structure": "a calculated one from the Open Quantum Materials Database"}, "values": {"mean_charges_e": {"Sc": 1.62, "Cu": -0.39, "Au": -1.24}, "mean_basin_volumes_Å3": {"Sc": 10.4, "Cu": 15.9, "Au": 23.6}}, "ground_state": {"method": "r²SCAN", "program": "our DFT code", "energy_above_hull_meV_per_atom": 9, "magnetic_order": "none"}, "run_times": {"this_property": ["Our DFT code, r²SCAN single point with Bader charges (3 atoms, 4,608 k-points): 23 s on 4 vCPUs (AMD EPYC)."]}}